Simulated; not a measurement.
{"formula": "Au2SnBi", "space_group": "R3m", "property": "relaxed structure and formation energy", "method": {"name": "r²SCAN+rVV10", "program": "dft"}, "notes": ["A learned potential took the relaxation's first steps, and DFT finished it. No distortion of lower symmetry was looked for, except any that an order of spins or orbitals brings, so the crystal may be unstable against one.", "The values with spin–orbit coupling rest on a further run, with no atom moved. All the others leave it out. In our tests on four compounds of Pb, formation energies lay 0.12 eV per atom below measured enthalpies on average without the coupling, and 0.03 below with it.", "The hull is built from a list of measured and predicted phases of these elements, in the same method. Most of those were relaxed by a learned potential and then loosely by DFT, which in a few left the potential's cell as it was.", "In our tests the cohesive energies of 22 transition metals missed by 0.4 eV per atom on average, and a compound carries its elements' errors in proportion.", "Without spin–orbit coupling, which lowers free atoms of Tl, Pb, Bi and Po, the cohesive energy is too high.", "The states at the Fermi level are averaged over about 0.1 eV.", "A label such as Au1 counts that element's sites, in the structure's order.", "The formation energy is relative to fcc Au, grey Sn and rhombohedral Bi."], "values": {"formation_energy_eV_per_atom": 0.0, "energy_above_hull_meV_per_atom": 73, "cohesive_energy_eV_per_atom": 3.41, "band_gap_eV": 0.0, "states_at_fermi_level_per_eV_per_atom": 0.43, "unenhanced_sommerfeld_coefficient_mJ_per_K2_per_mol_of_atoms": 1.02, "density_g_per_cm3": 12.32, "volume_Å3_per_atom": 24.31, "magnetic_order": "none", "formation_energy_with_spin_orbit_eV_per_atom": 0.029, "band_gap_with_spin_orbit_eV": 0.0, "states_at_fermi_level_with_spin_orbit_per_eV_per_atom": 0.45, "dimensions_of_bonding": 3, "is_polar": true, "nearest_neighbours_Å": {"Au–Sn": 2.8, "Au–Bi": 2.95}, "neighbours": {"Au1": "3 Sn at 2.80 Å, 3 Bi at 2.95 Å and 1 Au at 2.98 Å", "Au2": "3 Sn at 2.84 Å, 1 Au at 2.98 Å and 3 Bi at 3.01 Å", "Sn": "6 Au (3 at 2.80 and 3 at 2.84 Å) and 1 Bi at 3.35 Å", "Bi": "6 Au (3 at 2.95 and 3 at 3.01 Å) and 1 Sn at 3.35 Å"}, "lowest_mixture_of_other_formulas": [{"formula": "Au3SnBi2", "space_group": "Cmcm", "share_of_atoms": 0.75, "formation_energy_eV_per_atom": -0.05, "structure_is_from": "Alexandria"}, {"formula": "AuSn", "space_group": "P6_3/mmc", "share_of_atoms": 0.25, "formation_energy_eV_per_atom": -0.135, "structure_is_from": "the Materials Project"}], "energy_above_that_mixture_meV_per_atom": 71}, "structure": {"cell": {"a": 4.142, "c": 19.633}, "sites": [["Au", "3a", 0, 0, 0], ["Au", "3a", 0, 0, 0.152], ["Sn", "3a", 0, 0, 0.4076], ["Bi", "3a", 0, 0, 0.5784]], "relaxed_in": "r²SCAN+rVV10", "before_relaxation": {"source": "a calculated one from the Alexandria database", "space_group": "R3m", "cell": {"a": 4.257, "c": 19.549}, "sites": [["Au", "3a", 0, 0, 0], ["Au", "3a", 0, 0, 0.1537], ["Sn", "3a", 0, 0, 0.4076], ["Bi", "3a", 0, 0, 0.5796]]}}, "notes_on_the_results": {"notes": ["The crystal lies 73 meV per atom above another structure of this formula, one from Alexandria in space group Pmmn. That structure has a formation energy of −0.073 eV per atom and 23.9 Å³ per atom, and is listed with 8 atoms in its primitive cell. On its own mesh of k-points, that structure's gap is zero in r²SCAN+rVV10.", "No lower state came from starting with parallel spins."], "on_the_method": {"known_error": "On compounds with a large volume per atom in our tests, it missed measured formation enthalpies by 0.06 eV per atom and volumes by 1.7% on average. Its competing phases and elements may have used any of our builds. Put on one zero, their energies agreed within 0.13 meV per atom in nine of ten, but about one magnetic run in fifty ended in another state."}}, "run_times": {"relaxation_and_ground_state": ["The learned potential PET-MAD, first guess at the structure, which DFT may not use (4 atoms): 9 s on 4 vCPUs (Intel Xeon).", "r²SCAN+rVV10 single point, 4 runs (4 atoms): from 4 s (108 k-points, spin-polarised) to 7 s (392 k-points, spin-polarised, light settings) on 4 vCPUs (AMD EPYC), summing to 22 s.", "r²SCAN+rVV10 relaxation (4 atoms, 392 k-points, 6 steps): 11 s on 4 vCPUs (AMD EPYC).", "r²SCAN+rVV10 relaxation (4 atoms, 2,560 k-points, 6 steps): 26 s on 16 vCPUs (Intel Xeon).", "r²SCAN+rVV10 single point with band energies (4 atoms, 500 k-points, bands at 213 k-points): 12 s on 4 vCPUs (AMD EPYC).", "r²SCAN+rVV10 single point with density of states (4 atoms, 1,372 k-points): 16 s on 4 vCPUs (AMD EPYC).", "r²SCAN+rVV10+SOC single point with density of states (4 atoms, 1,372 k-points): 13 s on 16 vCPUs (AMD EPYC).", "Together these used 15 vCPU-minutes."]}}